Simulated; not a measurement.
{"formula": "MgPt3O8", "space_group": "R-3m", "property": "electric field gradients and quadrupole couplings", "method": {"name": "r²SCAN+rVV10", "program": "dft", "known_error": "These runs use's own PAW data, which differ from the ground state's."}, "notes": ["The gradients are for atoms at rest. Vzz is the tensor's principal value of largest size. A coupling is the size of eQVzz/h, for the isotope's tabulated quadrupole moment Q (Stone, IAEA, INDC(NDS)-0833, 2021). A site's number counts its element's sites in the structure's order.", "Spin–orbit coupling is left out, which can move the gradients at and beside Pt. In our tests it moved some heavy elements' by next to nothing, and Bi's in Bi₂Se₃ by over half."], "caution": "Some of these results are doubtful; see the notes after them.", "values": {"sites": {"Mg": {"Vzz_1e21_V_per_m2": 1.09, "asymmetry": 0.0, "Vzz_axis": "along c", "isotope": "25Mg", "quadrupole_coupling_size_MHz": 5.23, "highest_NQR_line_MHz": 1.57}, "Pt": {"Vzz_1e21_V_per_m2": null}, "O1": {"Vzz_1e21_V_per_m2": -7.43, "asymmetry": 0.0, "isotope": "17O", "quadrupole_coupling_size_MHz": 4.6, "highest_NQR_line_MHz": 1.38}, "O2": {"Vzz_1e21_V_per_m2": 8.06, "asymmetry": 0.99, "isotope": "17O", "quadrupole_coupling_size_MHz": 4.99, "highest_NQR_line_MHz": 1.32}}}, "structure": {"cell": {"a": 6.172, "c": 12.656}, "sites": [["Mg", "3a", 0, 0, 0], ["Pt", "9e", 0.5, 0, 0], ["O", "6c", 0, 0, 0.2558], ["O", "18h", 0.1576, 0.8424, 0.5924]], "relaxed_in": "r²SCAN+rVV10", "starting_structure": "a calculated one from the Alexandria database"}, "ground_state": {"method": "r²SCAN+rVV10", "program": "dft", "energy_above_hull_meV_per_atom": 155, "magnetic_order": "none", "kind_of_order_is_decided_in_this_method": false}, "notes_on_the_results": {"notes": ["In 10²¹ V/m², Vzz comes out as +14.0 (asymmetry 0.27) at Pt. That isn't given as a value, since it's what is left of large parts that cancel, on which our codes have disagreed.", "At O1 and O2, a coarser mesh of k-points may change the gradient by up to a quarter, or by 0.04 × 10²¹ V/m² where it is small.", "Where the asymmetry is near 1, Vzz's sign and axis say little.", "The remaining notes are on the crystal's structure and ground state.", "The ground state's bands, in r²SCAN+rVV10, touch or overlap only slightly, and that functional can close a real gap."]}, "run_times": {"this_property": ["r²SCAN+rVV10 single point with electric field gradients (12 atoms, 12×12×12 k-mesh): 28 s on 4 vCPUs (Intel Xeon).", "r²SCAN+rVV10 single point with electric field gradients on a coarser k-mesh as a check (12 atoms, 676 k-points): 24 s on 4 vCPUs (Intel Xeon).", "Together these used 3.5 vCPU-minutes."]}}